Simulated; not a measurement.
{"formula": "Ho3Ir", "space_group": "Pnma", "property": "orbital make-up of the electronic states", "method": {"name": "r²SCAN, with Löwdin's projections of the states", "program": "our DFT code", "known_error": "In our tests on 61 crystals, our DFT code and VASP agreed within 0.05 eV on a centre and 1 point on a share nine times in ten, but another choice of orbitals often changes a share by 10 to 60% of itself, and typically moves a centre by 0.1 eV, or by 0.3 for an early metal's d and 0.7 for a metal's p."}, "notes": ["Our DFT code projects the states on free atoms' orbitals, made orthogonal by Löwdin's method, and our own script averages over energy, so counts and shares are approximate.", "A shell's centre is the mean energy of the middle 80% of its filled states, over all its element's atoms, and its marks are the means around their 10% and 90% points. Its count includes its share of the bonds, so a formally empty shell has one too.", "Energies are from the Fermi level, and states are counted down to −12 eV, or −17 for Ho 5d. A shell may have gaps between its marks, so its centre is a mean and needn't be a level. Weight in a distant band can pull a mark far out, and the centre too.", "Densities of states are of both spins, and are converged to about 5%, except beside narrow peaks and in dips. Those at the Fermi level are averaged over about 0.1 eV, so beside a steep edge they take in its tail.", "The rest of the states lies in shells that aren't named, such as most elements' outer s, or in no orbital, as between the atoms. Most metals' empty p shells aren't projected on, so their neighbours' counts and shares take in part of that weight.", "The d shell of Ho is wide enough to take in part of the neighbours' states, so its weight in the filled states and at the Fermi level can be too high.", "These states are calculated without spin–orbit coupling, which would split Ir 5d.", "The remaining notes are on the crystal's structure and ground state.", "Ho is calculated as trivalent, with its 4f electrons held in the core, so their moment and levels are left out. Its PAW file is pslibrary's, regenerated with an added f projector that was set by agreement with VASP.", "The ground state's values with spin–orbit coupling are our DFT code's without it, plus the changes that VASP finds in r²SCAN, since our DFT code can't add it with our PAW files that hold 4f electrons in the core."], "structure": {"cell": {"a": 7.161, "b": 9.101, "c": 6.386}, "sites": [["Ho", "4c", 0.0364, 0.25, 0.1264], ["Ho", "8d", 0.1753, 0.0625, 0.6771], ["Ir", "4c", 0.3868, 0.25, 0.9616]], "relaxed_in": "r²SCAN", "starting_structure": "a calculated one from the Materials Project"}, "values": {"filled_shells": {"Ho 5d": {"electrons_per_atom": 2.0, "centre_eV": -1.93, "lower_mark_eV": -3.7, "upper_mark_eV": -0.3}, "Ir 5d": {"electrons_per_atom": 8.1, "centre_eV": -2.98, "lower_mark_eV": -3.5, "upper_mark_eV": -2.1}}, "states_at_the_fermi_level_per_eV_per_atom": null, "mean_states_per_eV_per_atom_in_ranges_from_the_fermi_level": {"−1.5 to 0 eV": 0.62, "−0.3 to 0 eV": 0.78, "0 to 0.3 eV": 0.95, "0 to 1.5 eV": 1.08}, "shares_at_the_fermi_level_percent": null, "states_at_the_fermi_level_per_eV_per_atom_of_its_element": null}, "ground_state": {"method": "r²SCAN", "program": "our DFT code", "energy_above_hull_meV_per_atom": 0, "magnetic_order_without_4f_moments": null}, "notes_on_the_results": {"notes": ["Within 1.5 eV of the Fermi level the density of states, per eV and atom and averaged over about 0.1 eV, is highest (1.37) at +1.45 eV. Within 1.5 eV of the Fermi level it is lowest (0.33) at −1.25 eV.", "The remaining notes are on the crystal's structure and ground state.", "Its lanthanide's own metal may have a lower magnetic order or stacking than we have counted, which could raise the energy above the hull slightly.", "In r²SCAN the crystal came out without moments, but a metal with much Ho can have a lower state with weak 5d moments, as the element has. Its formation energy, and any height above the hull, would then be slightly too high."]}, "run_times": {"this_property": ["Our DFT code, r²SCAN single point with density of states (16 atoms, 120 k-points, 792-point k-mesh for the density of states): 51 s on 16 vCPUs (AMD EPYC)."]}}